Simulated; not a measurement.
{"material": "amorphous SiO₂/largely crystalline HfO₂ with an oxide layer of 75% Nb and 25% Li", "family": "dipole layers between amorphous silica and largely crystalline hafnia", "design": {"dopant": "Li", "codopant": "Nb", "share": 75}, "added_cations_1e14_per_cm2": {"Li": 1.81, "Nb": 5.44}, "method": "Learned potentials made this structure. NEP89 quenched the two films, and PET-MAD relaxed them, and then, with every mass set to 25 u, melted the middle of the stack at 5000 K, held it at 3200 K for 4.5 ps, cooled it to 1400 K in 9 ps and then to 100 K, and relaxed it. r²SCAN at 500 eV (PAW, Γ point, dipole correction) then relaxed it for up to 12 steps, towards 0.12 eV/Å. Atoms tagged 0 stayed where the potentials put them, and those tagged 2 moved as one body. The undoped stacks' and crystalline oxides' values were calculated beforehand in the DFT code, with the same PAW files. A threshold shift is the vacuum step of a blank, which is the same stack with a layer of HfO₂, less this stack's.", "check_against_measurements": "This method missed its check: for six elements, differences between mean shifts were 0.32 V off, where 0.25 was allowed and predicting no change gives 0.44. That supports a large change's direction, and not its size. The other quantities are unchecked. No measured shift was compared for Li. No measured shift was compared for Nb.", "limits": "There is no silicon channel, gate metal or fixed charge, and the layer was put at the interface by hand. The potentials have no explicit long-range electrostatics. PET-MAD's energies favour large dipoles more than r²SCAN's do, so it probably exaggerates differences between layers. The slab's free faces can set its gap. The melt's height is fixed by an assumed volume for each oxide, which the added thickness mostly repeats.", "note": "This is one small glass. Its step scatters from glass to glass by 0.6 to 1.2 V, depending on the layer, so only the mean of many is a prediction. A state's shares are as the DFT code divides it among the atoms, and another division would give other shares.", "zero_of_the_shifts": "The blank only adds HfO₂ to HfO₂, which should shift nothing, yet its vacuum step lies 0.26 ± 0.05 V from that of the stack with no layer, for an unknown cause. So the zero of these shifts is unsure by about that much, and those from the blank were mostly more negative than the measured ones.", "threshold_shift_of_all_cells_V": {"mean": -0.38, "standard_error": 0.066, "cells": 128, "mean_from_the_stack_with_no_layer": -0.116}, "r2SCAN": {"vacuum_step_hafnia_less_silica_eV": -1.097, "slab_gap_eV": 3.275, "highest_filled_state_shares": {"Si": 0.0, "O": 0.94, "Hf": 0.05, "Li": 0.01, "Nb": 0.0}, "lowest_empty_state_shares": {"Si": 0.03, "O": 0.3, "Hf": 0.0, "Li": 0.0, "Nb": 0.66}, "threshold_shift_V": -0.376, "largest_force_left_eV_per_angstrom": 0.064, "dopants": {"Li": {"effective_coordination_number": 2.73, "oxygen_bond_angstrom": 1.893, "share_of_its_oxygens_on_Si": 0.17, "share_of_its_oxygens_on_Hf": 0.67}, "Nb": {"effective_coordination_number": 4.34, "oxygen_bond_angstrom": 1.896, "share_of_its_oxygens_on_Si": 0.24, "share_of_its_oxygens_on_Hf": 0.64}}, "Si_O_Si_bridges": 45, "oxygens_on_one_Si": 6, "O_O_bonds": 0}, "structure_from_the_learned_potentials": {"cell_angstrom": [10.5, 10.5, 29.0], "elements": "Si Si O O O O O Si O O Si O O O Si O O O Si O O Si Si O O O O Si O O O O Si O Si O Si O Si O O O O O Si O Si Si Si O O Si Si O O O O O O Si O O O O O Si O Si Si O Si O O O O Hf O Hf Hf Hf O O O O O O Hf Hf Hf O O O Hf Hf Hf O O O O O Hf O O O O Hf Hf O O Hf O Hf O O O Hf Hf O O O Hf Hf O O Hf O Hf Hf O Hf O Hf O O O O O O O O O O O O O O O O Li O Nb O O O Nb Nb O O O O Nb O Li O Nb Nb O O", "tags": "000111010100000011001001000110110001111011011111100000000101101100010110222122122112112112122112112122221111222212121212121111222122111111112222111111111111111111111111", "positions_angstrom": [[7.484, 8.54, 6.095], [7.099, 0.85, 6.084], [1.597, 6.34, 5.753], [5.97, 1.086, 11.773], [3.891, 2.545, 12.388], [8.473, 0.182, 11.313], [4.735, 9.194, 8.762], [3.154, 8.735, 11.642], [6.748, 2.186, 5.217], [0.534, 0.452, 10.622], [2.865, 2.581, 6.22], [6.34, 3.605, 7.328], [8.898, 7.745, 6.142], [1.711, 3.65, 5.783], [1.023, 4.974, 6.394], [5.766, 0.5, 6.984], [5.246, 4.929, 12.481], [5.321, 5.842, 16.205], [5.43, 6.338, 5.859], [4.28, 2.982, 5.58], [7.789, 2.563, 10.385], [6.027, 9.98, 8.234], [9.657, 0.68, 7.914], [10.186, 2.681, 11.486], [5.428, 6.012, 7.474], [2.886, 7.628, 7.71], [1.308, 4.886, 7.996], [3.915, 4.132, 11.89], [0.906, 6.279, 10.444], [9.919, 5.189, 6.203], [6.69, 0.323, 9.424], [10.02, 6.664, 12.69], [6.574, 5.019, 8.111], [10.076, 2.051, 8.708], [5.82, 3.424, 5.787], [1.735, 2.783, 10.019], [7.225, 1.072, 10.737], [2.707, 5.019, 12.55], [0.515, 7.377, 11.592], [6.456, 7.503, 5.429], [3.987, 1.414, 10.025], [9.57, 4.616, 9.453], [7.07, 8.876, 7.643], [1.831, 8.007, 12.348], [8.22, 4.135, 10.283], [6.826, 4.776, 9.68], [8.472, 6.159, 12.566], [4.347, 1.163, 11.605], [9.717, 9.995, 10.507], [3.097, 2.569, 7.82], [2.08, 8.963, 5.624], [1.762, 10.338, 6.454], [2.645, 7.499, 6.105], [8.332, 1.097, 7.104], [2.472, 10.2, 7.898], [7.482, 9.965, 5.284], [10.321, 6.966, 8.153], [2.607, 8.744, 10.117], [4.007, 6.961, 5.416], [0.304, 5.658, 9.068], [3.604, 10.265, 12.068], [2.395, 1.121, 5.699], [9.369, 9.966, 8.932], [3.907, 4.017, 10.231], [0.201, 0.15, 6.784], [9.241, 6.435, 7.032], [7.943, 5.784, 7.724], [0.359, 2.015, 10.177], [3.154, 8.936, 8.632], [10.077, 8.531, 10.995], [3.224, 2.731, 9.426], [5.884, 4.93, 5.131], [5.509, 4.068, 21.852], [5.511, 7.569, 21.846], [8.036, 0.575, 22.047], [10.111, 7.448, 19.795], [8.033, 7.573, 22.044], [4.252, 0.568, 23.43], [2.598, 2.355, 18.419], [9.502, 4.071, 23.442], [2.782, 7.565, 22.037], [0.986, 9.406, 15.724], [6.358, 0.672, 17.982], [0.262, 0.581, 21.848], [9.422, 9.323, 19.876], [1.522, 6.049, 20.191], [4.254, 4.066, 23.435], [5.119, 0.442, 19.765], [7.893, 9.467, 18.414], [5.542, 2.32, 23.81], [0.825, 7.573, 18.136], [0.258, 4.069, 21.859], [9.502, 7.572, 23.43], [4.766, 3.986, 16.489], [0.346, 4.25, 19.711], [3.103, 2.314, 23.864], [0.939, 0.89, 17.906], [6.452, 3.778, 17.965], [0.294, 9.323, 23.793], [8.339, 2.886, 13.776], [1.67, 9.319, 22.325], [0.26, 7.567, 21.848], [2.786, 0.572, 22.039], [3.103, 9.316, 23.851], [9.101, 3.535, 18.886], [0.184, 0.391, 19.749], [4.858, 7.759, 16.154], [7.445, 7.234, 11.793], [8.352, 5.827, 23.863], [9.506, 0.573, 23.433], [5.513, 0.579, 21.85], [1.666, 2.319, 22.338], [4.256, 6.387, 19.467], [5.542, 9.32, 23.797], [3.921, 4.012, 18.27], [6.918, 5.821, 22.335], [10.26, 0.538, 16.281], [8.034, 4.072, 22.056], [0.628, 6.363, 15.461], [3.104, 5.822, 23.861], [2.768, 7.694, 19.386], [6.921, 9.323, 22.334], [4.245, 9.006, 19.89], [2.951, 7.143, 15.004], [5.884, 7.532, 19.659], [1.217, 2.268, 20.182], [4.251, 7.566, 23.425], [1.666, 5.816, 22.338], [8.355, 9.322, 23.862], [5.349, 3.949, 19.743], [0.292, 5.823, 23.809], [6.918, 2.323, 22.34], [6.692, 9.477, 20.194], [3.195, 7.96, 17.391], [8.132, 7.499, 18.883], [6.628, 2.338, 20.133], [8.789, 0.903, 19.049], [6.592, 5.653, 20.21], [3.4, 2.182, 16.496], [0.538, 4.177, 14.03], [8.354, 2.321, 23.869], [5.542, 5.82, 23.802], [0.294, 2.318, 23.812], [2.782, 4.068, 22.052], [5.779, 2.361, 15.745], [5.663, 7.774, 14.244], [6.027, 8.334, 17.72], [1.332, 3.859, 18.094], [8.016, 5.487, 18.97], [8.952, 9.689, 16.765], [1.506, 7.78, 16.303], [7.496, 5.857, 13.806], [4.434, 7.74, 11.818], [9.468, 5.657, 20.053], [10.035, 2.709, 13.412], [5.847, 6.807, 12.76], [1.48, 9.264, 20.185], [3.106, 4.445, 15.282], [4.039, 2.244, 19.988], [8.783, 1.995, 16.602], [7.896, 2.392, 18.165], [0.086, 1.241, 14.412], [6.943, 4.025, 13.861], [3.802, 0.481, 18.195], [4.854, 0.883, 16.576], [2.0, 5.437, 14.335], [8.472, 4.771, 11.733], [4.706, 9.87, 15.604]]}, "structure_after_r2SCAN": {"cell_angstrom": [10.5, 10.5, 29.0], "elements": "Si Si O O O O O Si O O Si O O O Si O O O Si O O Si Si O O O O Si O O O O Si O Si O Si O Si O O O O O Si O Si Si Si O O Si Si O O O O O O Si O O O O O Si O Si Si O Si O O O O Hf O Hf Hf Hf O O O O O O Hf Hf Hf O O O Hf Hf Hf O O O O O Hf O O O O Hf Hf O O Hf O Hf O O O Hf Hf O O O Hf Hf O O Hf O Hf Hf O Hf O Hf O O O O O O O O O O O O O O O O Li O Nb O O O Nb Nb O O O O Nb O Li O Nb Nb O O", "tags": "000111010100000011001001000110110001111011011111100000000101101100010110222122122112112112122112112122221111222212121212121111222122111111112222111111111111111111111111", "positions_angstrom": [[7.484, 8.54, 6.095], [7.099, 0.85, 6.084], [1.597, 6.34, 5.753], [5.955, 1.01, 11.753], [3.875, 2.452, 12.383], [8.482, 0.191, 11.321], [4.735, 9.194, 8.762], [3.129, 8.693, 11.644], [6.748, 2.186, 5.217], [0.54, 0.394, 10.6], [2.865, 2.581, 6.22], [6.34, 3.605, 7.328], [8.898, 7.745, 6.142], [1.711, 3.65, 5.783], [1.023, 4.974, 6.394], [5.766, 0.5, 6.984], [5.135, 4.859, 12.471], [4.922, 5.178, 16.1], [5.43, 6.338, 5.859], [4.28, 2.982, 5.58], [7.732, 2.551, 10.35], [6.027, 9.98, 8.234], [9.657, 0.68, 7.914], [10.088, 2.568, 11.465], [5.428, 6.012, 7.474], [2.886, 7.628, 7.71], [1.308, 4.886, 7.996], [3.826, 4.028, 11.886], [0.892, 6.272, 10.446], [9.919, 5.189, 6.203], [6.711, 0.301, 9.416], [10.007, 6.599, 12.702], [6.574, 5.019, 8.111], [10.076, 2.051, 8.708], [5.82, 3.424, 5.787], [1.722, 2.729, 10.038], [7.214, 1.058, 10.73], [2.53, 4.773, 12.531], [0.484, 7.348, 11.61], [6.456, 7.503, 5.429], [3.969, 1.354, 10.008], [9.562, 4.605, 9.453], [7.07, 8.876, 7.643], [1.795, 8.007, 12.336], [8.207, 4.116, 10.279], [6.819, 4.782, 9.678], [8.44, 6.108, 12.581], [4.336, 1.092, 11.586], [9.708, 9.96, 10.502], [3.097, 2.569, 7.82], [2.08, 8.963, 5.624], [1.762, 10.338, 6.454], [2.645, 7.499, 6.105], [8.332, 1.097, 7.104], [2.472, 10.2, 7.898], [7.482, 9.965, 5.284], [10.321, 6.966, 8.153], [2.61, 8.718, 10.11], [4.007, 6.961, 5.416], [0.294, 5.649, 9.072], [3.588, 10.216, 12.072], [2.395, 1.121, 5.699], [9.356, 9.96, 8.927], [3.88, 3.959, 10.231], [0.201, 0.15, 6.784], [9.241, 6.435, 7.032], [7.943, 5.784, 7.724], [0.342, 1.968, 10.184], [3.154, 8.936, 8.632], [10.025, 8.492, 11.009], [3.205, 2.678, 9.427], [5.884, 4.93, 5.131], [4.986, 3.4, 21.832], [4.989, 6.9, 21.826], [7.514, -0.094, 22.026], [9.606, 6.792, 19.777], [7.511, 6.905, 22.023], [3.73, -0.1, 23.409], [2.101, 1.722, 18.384], [8.98, 3.402, 23.421], [2.26, 6.897, 22.016], [0.517, 8.819, 15.694], [5.845, -0.011, 17.987], [-0.261, -0.087, 21.828], [8.915, 8.667, 19.854], [1.013, 5.388, 20.165], [3.731, 3.398, 23.415], [4.602, -0.218, 19.754], [7.4, 8.814, 18.393], [5.02, 1.652, 23.789], [0.322, 6.964, 18.109], [-0.264, 3.4, 21.838], [8.98, 6.903, 23.41], [4.326, 3.317, 16.456], [-0.176, 3.579, 19.694], [2.58, 1.646, 23.844], [0.416, 0.262, 17.869], [5.971, 3.164, 17.958], [-0.228, 8.655, 23.772], [7.987, 2.616, 13.613], [1.148, 8.651, 22.305], [-0.262, 6.899, 21.828], [2.264, -0.097, 22.019], [2.581, 8.648, 23.83], [8.589, 2.858, 18.88], [-0.322, -0.268, 19.719], [4.409, 7.096, 16.151], [7.408, 7.192, 11.846], [7.83, 5.158, 23.843], [8.983, -0.096, 23.413], [4.991, -0.09, 21.83], [1.144, 1.65, 22.318], [3.771, 5.714, 19.455], [5.019, 8.651, 23.777], [3.44, 3.376, 18.212], [6.396, 5.153, 22.315], [9.766, -0.072, 16.225], [7.511, 3.403, 22.035], [0.261, 5.777, 15.446], [2.581, 5.153, 23.841], [2.277, 7.02, 19.391], [6.398, 8.655, 22.313], [3.741, 8.336, 19.883], [2.557, 6.589, 15.004], [5.397, 6.872, 19.651], [0.712, 1.601, 20.157], [3.729, 6.898, 23.405], [1.144, 5.147, 22.317], [7.833, 8.654, 23.841], [4.84, 3.309, 19.717], [-0.23, 5.155, 23.789], [6.396, 1.654, 22.32], [6.185, 8.817, 20.175], [2.724, 7.274, 17.401], [7.63, 6.843, 18.859], [6.112, 1.68, 20.109], [8.284, 0.249, 19.04], [6.103, 4.99, 20.194], [2.906, 1.537, 16.469], [0.224, 3.679, 13.976], [7.832, 1.653, 23.849], [5.02, 5.152, 23.781], [-0.228, 1.65, 23.792], [2.26, 3.399, 22.032], [5.321, 1.644, 15.806], [5.441, 7.355, 14.368], [5.532, 7.685, 17.713], [0.824, 3.214, 18.078], [7.509, 4.832, 18.92], [8.47, 9.08, 16.749], [1.048, 7.206, 16.322], [7.465, 5.772, 13.811], [4.414, 7.704, 11.836], [8.962, 4.998, 20.013], [9.681, 2.272, 13.354], [5.776, 6.691, 12.763], [0.966, 8.598, 20.164], [2.739, 3.832, 15.195], [3.534, 1.605, 19.958], [8.273, 1.358, 16.587], [7.376, 1.728, 18.147], [-0.428, 0.762, 14.377], [6.83, 4.014, 13.868], [3.279, -0.182, 18.189], [4.334, 0.194, 16.575], [1.687, 4.925, 14.301], [8.446, 4.729, 11.734], [4.13, 9.195, 15.596]]}, "run_times": ["melt and quench of 2 cells with the learned potential PET-MAD, 64 runs (168 atoms): 2,368 to 6,025 s each on 4 vCPUs (AMD EPYC, Intel Xeon).", "r²SCAN relaxation, 128 runs (168 atoms): 86 to 1,017 s each on 16 vCPUs (AMD EPYC, Intel Xeon).", "HSE06 single point, 4 runs (168 atoms): 381 to 480 s each on 16 vCPUs (AMD EPYC)."]}